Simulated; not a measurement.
{"formula": "Sc3Fe4Si4", "space_group": "Immm", "property": "electric field gradients and quadrupole couplings", "method": {"name": "r²SCAN", "program": "dft", "known_error": "In our tests on 74 crystals, none a known magnet or with a U, 83 quadrupole couplings lay typically 10% from the measured ones, but small ones can be far off, and in four salts with nearly degenerate d orbitals Fe's Mössbauer splittings were mostly 1.6 to 3 times too large."}, "notes": ["The gradients are for atoms at rest. Vzz is the tensor's principal value of largest size. A coupling is the size of eQVzz/h, for the isotope's tabulated quadrupole moment Q (Stone, IAEA, INDC(NDS)-0833, 2021). A site's number counts its element's sites in the structure's order.", "The gradients are those of the magnetic state, whose order, uneven filling of the orbitals or slight distortion can give a site a gradient or an asymmetry that the structure's symmetry forbids. Where it makes a site's atoms differ, the largest is given. An NQR line leaves out the hyperfine field of that order, which would split it.", "The remaining notes are on the crystal's structure and ground state.", "r²SCAN puts the magnetic metals Cr, Fe and Co too low in energy beside many of their compounds, so one that has been made can seem unstable, most of all where that element is among its competing phases.", "r²SCAN can give a metal moments that are too large, or that the real one lacks, and can choose the wrong order."], "caution": "Some of these results are doubtful; see the notes after them.", "structure": {"cell": {"a": 3.945, "b": 6.543, "c": 12.701}, "sites": [["Sc", "2a", 0, 0, 0], ["Sc", "4j", 0.5, 0, 0.375], ["Fe", "8l", 0, 0.3169, 0.3236], ["Si", "4h", 0, 0.1899, 0.5], ["Si", "4i", 0, 0, 0.2238]], "relaxed_in": "r²SCAN", "starting_structure": "a calculated one from the Alexandria database"}, "values": {"sites": {"Sc1": {"Vzz_1e21_V_per_m2": 0.8, "asymmetry": 0.93, "Vzz_axis": "at 64° to its shortest bond (to Si)", "isotope": "45Sc", "quadrupole_coupling_size_MHz": 4.26, "highest_NQR_line_MHz": 0.828}, "Sc2": {"Vzz_1e21_V_per_m2": -1.86, "asymmetry": 0.74, "Vzz_axis": "along c", "isotope": "45Sc", "quadrupole_coupling_size_MHz": 9.91, "highest_NQR_line_MHz": 2.0}, "Fe": {"Vzz_1e21_V_per_m2": -5.27, "asymmetry": 0.41}, "Si1": {"Vzz_1e21_V_per_m2": 2.9, "asymmetry": 0.62}, "Si2": {"Vzz_1e21_V_per_m2": -2.59, "asymmetry": 0.45}}}, "ground_state": {"method": "r²SCAN", "program": "dft", "energy_above_hull_meV_per_atom": 21, "magnetic_order": "antiferromagnetic"}, "notes_on_the_results": {"notes": ["At Fe, Si1 and Si2, a coarser mesh of k-points may change the gradient by up to a quarter, or by 0.04 × 10²¹ V/m² where it is small.", "Where the asymmetry is near 1, Vzz's sign and axis say little.", "The remaining notes are on the crystal's structure and ground state.", "In its magnetic order, a distortion shifts atoms by up to 0.02 Å, which is averaged out in the structure that is given."]}, "run_times": {"this_property": ["r²SCAN single point with electric field gradients, 2 runs (22 atoms, spin-polarised): 60 s (256 k-points) and 94 s (576 k-points) on 16 vCPUs (AMD EPYC)."]}}